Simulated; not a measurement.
{"formula": "Y2Ir4CuGe3", "space_group": "P-4m2", "property": "orbital make-up of the electronic states", "method": {"name": "r²SCAN, with Löwdin's projections of the states", "program": "our DFT code", "known_error": "In our tests on 61 crystals, our DFT code and VASP agreed within 0.05 eV on a centre and 1 point on a share nine times in ten, but another choice of orbitals often changes a share by 10 to 60% of itself, and typically moves a centre by 0.1 eV, or by 0.3 for an early metal's d and 0.7 for a metal's p."}, "notes": ["Our DFT code projects the states on free atoms' orbitals, made orthogonal by Löwdin's method, and our own script averages over energy, so counts and shares are approximate.", "A shell's centre is the mean energy of the middle 80% of its filled states, over all its element's atoms, and its marks are the means around their 10% and 90% points. Its count includes its share of the bonds, so a formally empty shell has one too.", "Energies are from the Fermi level, and states are counted down to −12 eV, or −17 for Y 4d, Ge 4s and Ge 4p. A shell may have gaps between its marks, so its centre is a mean and needn't be a level. Weight in a distant band can pull a mark far out, and the centre too.", "Densities of states are of both spins, and are converged to about 5%, except beside narrow peaks and in dips. Those at the Fermi level are averaged over about 0.1 eV, so beside a steep edge they take in its tail.", "The rest of the states lies in shells that aren't named, such as most elements' outer s, or in no orbital, as between the atoms. Most metals' empty p shells aren't projected on, so their neighbours' counts and shares take in part of that weight.", "The d shell of Y is wide enough to take in part of the neighbours' states, so its weight in the filled states and at the Fermi level can be too high.", "These states are calculated without spin–orbit coupling, which would split Ir 5d."], "structure": {"cell": {"a": 4.127, "c": 10.24}, "sites": [["Y", "2g", 0, 0.5, 0.2531], ["Ir", "1a", 0, 0, 0], ["Ir", "1b", 0.5, 0.5, 0], ["Ir", "2g", 0, 0.5, 0.6343], ["Cu", "1c", 0.5, 0.5, 0.5], ["Ge", "1d", 0, 0, 0.5], ["Ge", "2g", 0, 0.5, 0.8682]], "relaxed_in": "r²SCAN", "starting_structure": "a calculated one from the Alexandria database"}, "values": {"filled_shells": {"Y 4d": {"electrons_per_atom": 2.0, "centre_eV": -2.97, "lower_mark_eV": -7.7, "upper_mark_eV": -0.5}, "Ir 5d": {"electrons_per_atom": 8.2, "centre_eV": -3.09, "lower_mark_eV": -5.4, "upper_mark_eV": -1.3}, "Cu 3d": {"electrons_per_atom": 9.7, "centre_eV": -3.1, "lower_mark_eV": -4.4, "upper_mark_eV": -1.4}, "Ge 4s": {"electrons_per_atom": 1.4, "centre_eV": -9.84, "lower_mark_eV": -11.0, "upper_mark_eV": -4.3}, "Ge 4p": {"electrons_per_atom": 2.9, "centre_eV": -4.36, "lower_mark_eV": -6.4, "upper_mark_eV": -1.2}}, "states_at_the_fermi_level_per_eV_per_atom": 0.51, "mean_states_per_eV_per_atom_in_ranges_from_the_fermi_level": {"−1.5 to 0 eV": 0.54, "−0.3 to 0 eV": 0.42, "0 to 0.3 eV": 0.57, "0 to 1.5 eV": 0.47}, "shares_at_the_fermi_level_percent": {"Ir 5d": 36, "Y 4d": 23, "Ge 4p": 22, "Ge 4s": 4, "Cu 3d": 4, "the rest": 11}, "states_at_the_fermi_level_per_eV_per_atom_of_its_element": {"Y 4d": 0.6, "Ir 5d": 0.46, "Cu 3d": 0.19, "Ge 4s": 0.066, "Ge 4p": 0.38}}, "ground_state": {"method": "r²SCAN", "program": "our DFT code", "energy_above_hull_meV_per_atom": 49, "magnetic_order": "none"}, "notes_on_the_results": {"notes": ["Within 1.5 eV of the Fermi level the density of states, per eV and atom and averaged over about 0.1 eV, is highest (1.20) at the lower end of that range. Within 1.5 eV of the Fermi level it is lowest (0.28) at +0.55 eV."]}, "run_times": {"this_property": ["Our DFT code, r²SCAN single point with density of states (10 atoms, 324 k-points, 1,792-point k-mesh for the density of states): 24 s on 16 vCPUs (AMD EPYC)."]}}